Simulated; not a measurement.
{"formula": "NaRuO3", "space_group": "R-3", "property": "refractive index and optical absorption", "method": {"name": "r²SCAN by independent particles, moved to HSE06's gap, without excitons, local fields, phonons or spin–orbit coupling", "program": "dft", "known_error": "We have no test on magnets, and in our tests on 54 other crystals with direct gaps over 1.2 eV, it missed the refractive index measured below the gap by 3% on average."}, "notes": ["The onsets share the error of HSE06's gap. In our one test on a magnet of a 4d or 5d metal HSE06's gap was about 2 eV wider than the measured one, and in 44 magnetic insulators of 3d metals it missed by 0.7 eV on average.", "The remaining notes are on the crystal's structure and ground state.", "r²SCAN can choose the wrong magnetic order, or give one to a crystal that really has none."], "caution": "Some of these results are doubtful; see the notes after them.", "values": {"refractive_index_at_long_wavelengths": 2.51, "electronic_permittivity": 6.28, "refractive_index_at_589_nm": 2.91, "refractive_index_at_589_nm_by_polarisation": {"across c": 3.15, "along c": 2.35}, "birefringence_at_long_wavelengths": 0.523, "birefringence_at_589_nm": 0.801, "abbe_number": null, "onset_of_direct_absorption_at_1_per_μm_eV": 2.35, "onset_above_band_gap_eV": 0.07, "onset_of_direct_absorption_at_10_per_μm_eV": 2.73, "direct_absorption_at_589_nm_per_μm": 0, "efficiency_of_an_ideal_solar_cell_0.5_μm_thick_by_direct_absorption_percent": 14.5}, "structure": {"cell": {"a": 5.243, "c": 15.451}, "sites": [["Na", "6c", 0, 0, 0.1393], ["Ru", "6c", 0, 0, 0.3376], ["O", "18f", 0.0077, 0.3874, 0.9313]], "relaxed_in": "r²SCAN", "starting_structure": "a calculated one from the Open Quantum Materials Database"}, "ground_state": {"method": "r²SCAN", "program": "dft", "energy_above_hull_meV_per_atom": 0, "magnetic_order": "antiferromagnetic"}, "notes_on_the_results": {"notes": ["Every transition is moved up by 1.29 eV, which makes the least direct gap 2.34 eV, as in HSE06. The band gap in HSE06 is 2.28 eV, and without phonons nothing is absorbed between the two.", "The transition across r²SCAN's least direct gap is weak: its Kane energy 2|p|²/m is 0.02 eV, as a mean over polarisations (0.00 across c and 0.05 along c). No transition at that point up to 3.0 eV higher has a mean Kane energy of 1 eV.", "Some polarisation reaches 1 per μm at 2.34 eV, and at 2.43 eV all of them do, a spread of 0.10 eV. By axis, it is first reached at 2.43 eV across c and 2.34 eV along c.", "Up to 9 eV, the mean ε₂, smoothed by 0.1 eV, has peaks of 18 at 3.0 eV, 5.2 at 4.7 eV and 10 at 8.1 eV.", "The mean index rises by 0.6359 from 656 to 486 nm, for an Abbe number of 3.0, which doesn't count, since the crystal absorbs at or near those wavelengths.", "Sunlight (AM1.5G) offers 9.3 mA/cm² above the band gap of 2.28 eV, of which a film 500 nm thick on a mirror, with no reflection at its front, absorbs 8.0 by direct transitions. With only the radiative loss of a perfect absorber with that gap, a film's efficiency would be 14.5%. That is as uncertain as the absorption near the edge.", "The shift exceeds the gap that it corrects, so the strength of the absorption near the edge is uncertain. Where that absorption is strong, the index is uncertain too, even at long wavelengths. In a magnet one shift for all transitions is crude, and those within an ion's own shell, which colour many such crystals, are missing.", "The remaining notes are on the crystal's structure and ground state.", "Without a U, the gap in r²SCAN of a compound with moments on an open d shell can be several times too narrow.", "The ground state leaves out spin–orbit coupling, which is strong on Ru, and can change or remove the moments, and with them the order and any gap."]}, "run_times": {"this_property": ["HSE06 single point with band energies (20 atoms, 32 k-points, bands at 2 k-points, spin-polarised): 86 s on 16 vCPUs (Intel Xeon).", "r²SCAN single point with independent-particle optics (20 atoms, 196 k-points, 162 bands, k·p interpolation between the k-points, spin-polarised): 27 s on 16 vCPUs (AMD EPYC).", "r²SCAN single point with independent-particle optics (20 atoms, 196 k-points, 1 k-point for the optics, 46 empty bands, spin-polarised): 21 s on 16 vCPUs (AMD EPYC).", "Together these used 36 vCPU-minutes."]}}